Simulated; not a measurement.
{"formula": "BaAgP3O9", "space_group": "P2_12_12_1", "property": "point defect", "of": {"defect": "Ni on Ag's site"}, "method": {"name": "r²SCAN supercell at one k-point, searched from several starting structures in PBEsol, corrected for its size, and set against HSE06's band edges", "program": "VASP 6.6.1, with our DFT code for the band edges and the permittivity, and pydefect 0.10.1 for the correction", "known_error": "Twenty-nine levels of Ti to Cu, nearly all in tetrahedral semiconductors, were 0.2 eV from measured ones on average, but both in gaps of over 3.5 eV were 0.8 too high; formation energies were 0.5 eV off for Schottky and Frenkel pairs, nearly all in halides, and a like calculation of neutral oxygen vacancies was 0.8 eV off."}, "notes": ["Charges from +3 to −3 were calculated, in a supercell of 112 atoms whose images lie 11.8 Å apart. There, at one mean-value k-point, away from Γ, VASP relaxed 35 defect structures with PBEsol, and then, with r²SCAN, the best at each charge that the defect held. A relaxation stops, often at its first step in the second functional, once it is predicted to gain under 4 meV more in the first or 8 meV in the second, and that gain is counted. One that runs out of steps may have up to 50 meV left. The size correction (after Kumagai and Oba) uses a static permittivity of 6.3 to 7.2 by axis.", "Only the nearest neighbours are listed, so longer bonds may be left out.", "The remaining notes are on the crystal's structure and ground state.", "r²SCAN puts Cu's and Ag's filled d levels too high, so such a compound's gap is typically 0.8 to 1.5 eV too narrow, and can close."], "caution": "Some of these results are doubtful; see the notes after them.", "structure": {"cell": {"a": 5.91, "b": 11.113, "c": 12.358}, "sites": [["Ag", "4a", 0.1029, 0.0166, 0.3665], ["Ba", "4a", 0.0958, 0.3904, 0.4187], ["P", "4a", 0.0896, 0.2956, 0.6854], ["P", "4a", 0.1055, 0.6537, 0.6432], ["P", "4a", 0.1113, 0.9138, 0.6317], ["O", "4a", -0.0075, 0.0627, 0.9308], ["O", "4a", 0.0139, 1.001, 0.5526], ["O", "4a", 0.0837, 0.1797, 0.763], ["O", "4a", 0.0766, 0.4021, 0.7732], ["O", "4a", 0.1062, 0.7815, 0.5806], ["O", "4a", 0.1154, 0.7979, 0.886], ["O", "4a", 0.1633, 0.0587, 0.1796], ["O", "4a", 0.1733, 0.3673, 0.1978], ["O", "4a", 0.1886, 0.6994, 0.1287]], "relaxed_in": "r²SCAN", "starting_structure": "a measured one from the Crystallography Open Database"}, "values": {"stable_charges": null, "transition_levels": null, "formation_energy_with_fermi_level_at_valence_band_top_eV": null, "formation_energy_with_fermi_level_in_mid_gap_eV": null}, "ground_state": {"method": "r²SCAN", "program": "our DFT code", "energy_above_hull_meV_per_atom": 0, "magnetic_order": "none"}, "notes_on_the_results": {"notes": ["The band edges are HSE06's, by our DFT code, 5.1 eV apart. Aligned by the mean electrostatic potential, HSE06's valence-band top lies 1.03 eV below r²SCAN's, and its conduction-band bottom 0.46 eV above r²SCAN's, whose gap is 3.65 eV with the supercell's settings. Unless it is said below, a deep level stays put while those edges move, so its depth changes by that edge's shift.", "The defect's levels aren't settled, since at a charge of +3, +1, 0, −1, −2 and −3 a run didn't finish or didn't settle.", "The study goes on without counting those runs of the defect, so none of the numbers below is settled. That leaves no calculated state at a charge of +3, though one there may be stable. It may lie far lower, so any formation energy below may be far too high, and any charge beyond those that were calculated is a guess. As the Fermi level rises through the gap, the defect's charge goes from +1 to 0, then −2. (+1/0) lies 3.30 eV above the valence-band top and 1.83 eV below the conduction-band bottom. (0/−2) lies 3.58 eV above the valence-band top and 1.55 eV below the conduction-band bottom. It takes more than one electron at once (negative U), and there the charge −1 lies 0.39 eV higher.", "At a charge of +1, with two unpaired electrons and 89% of the atoms' spin on one Ni, it has 6 O at 2.07 to 2.20 Å, where Ag had 6 O at 2.36 to 2.67 Å. At a charge of 0, with one unpaired electron and 94% of the atoms' spin on one Ni, it has 5 O at 2.07 to 2.79 Å, where Ag had 6 O at 2.36 to 2.67 Å (of which 1 O is now 2.94 Å away). At a charge of −2, with one unpaired electron and 92% of the atoms' spin on one Ni, it has 2 O at 2.00 to 2.03 Å and 1 P at 2.15 Å, where Ag had 6 O at 2.36 to 2.67 Å (of which 5 O are now 3.21 to 4.49 Å away), and lies 1.8 Å off the site, and 2 O atoms have moved 1.0 to 1.3 Å off their sites.", "Formation energy, not settled: 2.00 eV with the Fermi level in mid-gap (−0.56 eV at the valence-band top and −0.36 eV at the conduction-band bottom), under the conditions of growth that favour the defect most, with chemical potentials, counted from the elements at 0 K, of −1.87 eV for Ni and 0.00 eV for Ag, in equilibrium with elemental Ag, solid BaP₂O₆ from the Materials Project and solid NiP₂O₆ from the Materials Project. Where the energy is below zero, the defect would form until it had moved the Fermi level.", "At a charge of −2 the defect can capture a hole from the valence-band top, which frees 3.19 eV. Its luminescence isn't settled, since its levels aren't, so these numbers are only for information. The atoms then move, by 13.8 amu^½ Å in mass-weighted distance, and give 0.78 eV to phonons, so the emission peaks at 2.41 eV. Of that relaxation, 0.39 eV is the correction for the cell's size, mostly for the ions' polarisation beyond it. The motion and its forces are only those within the cell. By the forces that set off that motion, the phonons' mean energy is 82 meV, and so the Huang–Rhys factor is 9.4. That makes the band 0.60 eV wide at half its height in the cold, and 0.62 eV at 300 K. The two states' parabolas cross 1.9 eV up, which is the classical barrier to capture without light. Any error in HSE06's gap passes into these energies. This capture is at the level (−1/−2), 3.19 eV above the valence-band top and 1.94 eV below the conduction-band bottom. That isn't among the levels above, since the state at a charge of −1 misses being stable by 0.39 eV where it comes nearest. In that state, with two unpaired electrons and 85% of the atoms' spin on one Ni, it has 4 O at 2.14 to 2.19 Å and 1 P at 2.39 Å, where Ag had 6 O at 2.36 to 2.67 Å (of which 2 O are now 3.13 to 3.40 Å away), and lies 0.7 Å off the site, and 2 O atoms have moved 1.0 to 1.1 Å off their sites.", "At a charge of +3, +2, +1, 0, −1, −2 and −3 at least one starting structure didn't settle, or rearranged the whole cell, and is left out. Where Ni has a partly filled d or f shell, its levels are less sure, since r²SCAN misplaces such a shell."]}, "run_times": {"this_property": ["Our DFT code, r²SCAN single point (56 atoms, 12 k-points): 60 s on 4 vCPUs (AMD EPYC).", "Our DFT code, HSE06 single point with band energies (56 atoms, 8 k-points, bands at 1 k-point): 4.8 min on 32 vCPUs (AMD EPYC).", "Our DFT code, r²SCAN single point with band energies (56 atoms, 45 k-points, bands at 4 k-points): 41 s on 16 vCPUs (AMD EPYC).", "Our DFT code, r²SCAN DFPT Γ-point phonons, permittivity and Born charges with their ground state (56 atoms, 12 k-points, further k-points of its own for the field's response): 6.8 min on 16 vCPUs (AMD EPYC).", "pydefect, finite-size charge corrections, 29 runs: 2 to 3 s each on 4 vCPUs, summing to 75 s.", "Its runs, timed or not, include those on the perfect crystal, and any on an element, but not those behind its hull of competing phases."]}}